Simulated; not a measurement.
{"formula": "La2Ir3AuGa4", "space_group": "P-4m2", "property": "Mössbauer parameters", "of": {"nucleus": "193Ir"}, "method": {"name": "r²SCAN", "program": "dft", "known_error": "These runs use's own PAW data, which differ from the ground state's."}, "notes": ["Spin–orbit coupling is left out, which can move the gradients at and beside Ir and Au. In our tests it moved some heavy elements' by next to nothing, and Bi's in Bi₂Se₃ by over half."], "structure": {"cell": {"a": 4.246, "c": 10.695}, "sites": [["La", "2g", 0, 0.5, 0.2573], ["Ir", "1a", 0, 0, 0], ["Ir", "2g", 0, 0.5, 0.6314], ["Au", "1b", 0.5, 0.5, 0], ["Ga", "1c", 0.5, 0.5, 0.5], ["Ga", "1d", 0, 0, 0.5], ["Ga", "2g", 0, 0.5, 0.866]], "relaxed_in": "r²SCAN", "starting_structure": "a calculated one from the Alexandria database"}, "values": {"sites": {"Ir1": {"isomer_shift_mm_per_s": -0.24, "quadrupole_splitting_mm_per_s": -0.81, "Vzz_1e21_V_per_m2": -5.23, "asymmetry": 0, "Vzz_axis": "along c"}, "Ir2": {"isomer_shift_mm_per_s": 1.1, "quadrupole_splitting_mm_per_s": -2.28, "Vzz_1e21_V_per_m2": -14.8, "asymmetry": 0, "Vzz_axis": "along c (towards a neighbouring Ga)"}}, "mean_isomer_shift_mm_per_s": 0.65}, "ground_state": {"method": "r²SCAN", "program": "dft", "energy_above_hull_meV_per_atom": 56, "magnetic_order": "none"}, "notes_on_the_results": {"notes": ["The parameters are for atoms at rest. Velocities are for the γ ray of 73 keV. The splitting has the sign of eQVzz, for the ground level's tabulated quadrupole moment Q of +751 mb (Stone, IAEA, INDC(NDS)-0833, 2021). A site's number counts its element's sites in the structure's order.", "By Löwdin's projections in the DFT code, Ir1's d orbitals hold 8.12 electrons, and dxy + dx²−y² − (dxz + dyz)/2 − dz² is −0.11, with z along the axis of Vzz; Ir2's d orbitals hold 8.16 electrons, and dxy + dx²−y² − (dxz + dyz)/2 − dz² is +0.02, with z along the axis of Vzz. These counts move charge from anions to cations, so they compare only between sites with like neighbours, and to about 0.03 electron. A positive imbalance makes Vzz more positive, but uneven p orbitals, which aren't counted, often outweigh it.", "The isomer shift is against Ir metal, from the density at the nucleus by a straight line that is fitted to the measured shifts of 7 sites. So few sites make the known error itself unsure, and five of them are complex ions, which we calculated in salts of our own choice."]}, "run_times": {"this_property": ["r²SCAN single point with electric field gradients (10 atoms, 2,000 k-points): 5.0 min on 4 vCPUs (Intel Xeon).", "r²SCAN single point with electric field gradients on a coarser k-mesh as a check (10 atoms, 968 k-points): 62 s on 4 vCPUs (Intel Xeon).", "r²SCAN single point (10 atoms, 432 k-points): 42 s on 4 vCPUs (AMD EPYC).", "Together these used 27 vCPU-minutes."]}}